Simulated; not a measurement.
{"formula": "Sc3Al3C", "space_group": "Fd-3m", "property": "plasma frequency and Fermi velocity", "method": {"name": "r²SCAN", "program": "The DFT code and BoltzTraP2 26.3.1", "known_error": "In our tests on 28 metals, its plasma frequencies missed the measured ones by 13% in the median and were mostly too high, most of all in the magnets Fe and FeSn, at 1.7 and 2.6 times the measured."}, "notes": ["BoltzTraP2 interpolated the bands from 752 irreducible k-points. The sums over the Fermi surface are at 300 K, without spin–orbit coupling. The plasma frequency is Drude's, unscreened. All electrons are taken to have one mean free path λ, which isn't calculated. Correlations that make electrons heavier are left out."], "values": {"plasma_frequency_eV": 2.42, "rms_fermi_velocity_1e5_m_per_s": 2.49, "resistivity_times_mean_free_path_1e-16_ohm_m2": 22.3}, "structure": {"origin_choice": 2, "cell": {"a": 12.36}, "sites": [["Sc", "48f", 0.4325, 0.125, 0.125], ["Al", "16c", 0, 0, 0], ["Al", "32e", 0.2066, 0.2066, 0.2066], ["C", "16d", 0.5, 0.5, 0.5]], "relaxed_in": "r²SCAN", "starting_structure": "a calculated one from the Alexandria database"}, "ground_state": {"method": "r²SCAN", "program": "dft", "energy_above_hull_meV_per_atom": 68, "magnetic_order": "none"}, "notes_on_the_results": {"notes": ["On their own k-mesh, these sums have 0.61 states per eV and atom at the Fermi level."]}, "run_times": {"this_property": ["r²SCAN single point with band energies, 11 runs (28 atoms, 5×5×5 k-mesh): from 11 s (bands at 22 k-points) to 2.9 min (bands at 752 k-points) on 16 vCPUs, summing to 11 min.", "BoltzTraP2, band interpolation and Boltzmann transport, 6 runs (28 atoms, 10 bands): from 2 s (16 irreducible k-points) to 20 s (752 irreducible k-points) on 4 vCPUs (AMD EPYC), summing to 44 s.", "Together these used 2.9 vCPU-hours."]}}